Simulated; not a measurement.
{"title": "On bare bixbyite In₂O₃(111), one In atom takes 1 OiPr", "sort": "removal by an acid", "process": "A model of a step in thermal atomic layer etching. Materials and reagents are varied systematically, so this pair needn't be a known or workable etch.", "surface": "bare bixbyite In₂O₃(111). The reacting atom is one of the top In atoms, chosen for its low coordination. It starts with 5 O as neighbours.", "notation": "Each energy is that of its equation's right side less the left, so it's negative where energy is released. What isn't in square brackets is a gas. OiPr is isopropoxide.", "series": [{"series": "On oxides, a metal atom takes 1 OiPr", "what_changes": "the surface", "here": "bare bixbyite In₂O₃(111)"}, {"series": "On the (111) face of a bixbyite oxide, a metal atom takes 1 OiPr", "what_changes": "the compound", "here": "In₂O₃"}, {"series": "On bare bixbyite In₂O₃(111), one In atom takes 1 of an anionic ligand", "what_changes": "the ligand", "here": "OiPr"}, {"series": "On bare bixbyite In₂O₃(111), one In atom takes one OiPr after another", "what_changes": "their number", "here": 1}], "method": {"slab": "The slab was cut from the bulk crystal, with 3 trilayers, of which the lowest is held. Its back is bare and relaxed. For this record DFT relaxed all but the 40 held atoms of the slab's 120 (In₄₈O₇₂), in a periodic cell of 14.32 by 14.32 Å at 120° (1.78 nm²) that is 27.5 Å high.", "dft": "Plane-wave PAW DFT in our DFT code, with a cutoff of 570 eV (around which the plane waves fade out), the Γ point alone, Gaussian smearing of 0.02 eV and a dipole correction. Each gas is one molecule in a box, at the same cutoff. Structures were converged on r²SCAN+rVV10's own forces, to 0.03 eV/Å unless a doubt says otherwise, by our optimiser, in which a learned potential only chooses the next point. Each energy is then a single point with a search for lower electronic states, magnetic ones included. The values in HSE06-D3(BJ), rev-vdW-DF2, RPBE and ωB97M-V are such single points on r²SCAN+rVV10's structures, and not those methods' own minima or saddles. RPBE has no dispersion term, so can put a state that dispersion binds, as it does a large adsorbed molecule, far too high.", "search": "Each changed surface was searched with the potential PET-MAD-S 1.6, learned from r²SCAN without spin, with D3(BJ) added, in 528 relaxations from random starts, short hot dynamics, ligands placed anew, hops of anions and hops of protons. Only forms in which every ligand is whole and bonded to the reacting atom, and no other metal atom has moved by over 1.6 Å, were counted. Those counts include a deeper search, from new starts and with more moves of anions, for the surface with 1 OiPr on its In atom and 1 H on its O atoms. Molecules' shapes and spins were searched with the learned potential OrbMol-v2. DFT relaxed the lowest one or few of each, and its own lowest is given. A lower form may exist."}, "known_errors": ["This sort missed our check against whether acetylacetone etches oxide powders continuously, a little or not at all, which tests only an order. Over 9 cases, the energy of an atom's whole removal from one flat face in r²SCAN+rVV10 put 7 of 20 like pairs (35%) in the measured order, where the mark was 75% and chance gives 50%. So these energies alone don't tell which oxides an acid etches. No other acid was tested. Split afterwards, 4 of 6 pairs of one valence were right, but only 3 of the other 14. The likely reason is that these energies lack the entropy of the gas that is used up, and so favour a metal that takes more ligands.", "A search with twice the effort and another seed led DFT to a form of one of the changed surfaces over 0.1 eV lower in 11 of 46 repeated cases (by up to 1.33 eV). Those repeats were made without any deeper search. On halides, slabs with 1.5 to 2.1 times the atoms changed 12 cases' energies by 0.076 eV on average (2.1% of their mean size), and by at most 0.22. VASP, on the same structures and where it found the same total moments, changed 26 cases' energies by 0.035 eV on average (1.3% of their mean size), and by at most 0.18. A finer k-mesh changed 24 cases' energies by 0.007 eV on average (0.2% of their mean size), and by at most 0.08.", "With two or more ligands on the atom, one search alone can miss a far lower form. ", "Molecules and crystals passed our check of the changes between like cases, against measured or tabulated enthalpies, which include the vibrations that these energies lack. r²SCAN+rVV10's mean errors, with their shares of the enthalpies' mean size, were 0.17 eV (5%) for 19 sublimations of halides, 0.10 eV (9%) for 13 gaseous dimers and adducts, 0.31 eV (33%) for 9 gas reactions that each exchange two to four F for Cl (half of it from InF₃ alone) and 0.33 eV (35%) for 4 reactions that form gaseous acetylacetonates. In the first two groups its values mostly lie above the enthalpies. On r²SCAN+rVV10's structures the four shares were 4, 8, 50 and 52% in HSE06-D3(BJ); 11, 10, 39 and 46% in rev-vdW-DF2; 43, 42, 41 and 53% in RPBE; 4, 5, 35 and 24% in ωB97M-V.", "Energies are electronic ones, extrapolated to no smearing, with no zero-point, thermal or entropy terms and no spin–orbit coupling. They hold for this slab and coverage, and the slab's size wasn't varied for this case.", "These are differences between minima. No barrier was calculated, nor any decomposition of the ligands, and each gas is the one written molecule, though some would condense or form larger ones."], "values": [{"quantity": "energy to take up the last ligand from its acid", "definition": "[the starting surface] + iPrOH → [the surface with 1 OiPr on its In atom and 1 H on its O atoms]", "eV": {"r²SCAN+rVV10": -1.78, "HSE06-D3(BJ)": -1.65, "rev-vdW-DF2": -1.48, "RPBE": -0.49, "ωB97M-V": -1.83}, "agreement": "The 4 methods with dispersion agree on the sign, and span 0.35 eV, or 20% of r²SCAN+rVV10's value. RPBE, without dispersion, has the same sign as r²SCAN+rVV10."}], "notes": ["In the search for the surface with 1 OiPr on its In atom and 1 H on its O atoms, the learned potential met a form 0.30 eV below its own lowest, in which a ligand was no longer bonded to the reacting atom, and which DFT didn't calculate. That form was passed over, so the state may be metastable.", "With 1 OiPr, 1 of the surface's own O has changed site. That state's energy includes this, on which the methods can differ much."], "states": {"about": "All of these are r²SCAN+rVV10's, unless a key names another method. An atom's number is its place in the cell, and a bonded neighbour is any atom within about 1.3 times the sum of the covalent radii. A slab's gap and edges are those of the whole thin slab at its k-points, surface states and underside included, so they aren't the material's own. The dipole is the whole cell's, and is positive where its positive end is on top. Numbers differ from state to state. Positions are those of the reacting atom, its ligands and their bonded neighbours, or of the atoms around a vacancy, with the vacuum along +z.", "each": [{"state": "the starting surface", "formula": "In₄₈O₇₂", "bonded_neighbours_Å": {"In107": "O116 2.10, O78 2.13, O109 2.13, O110 2.15, O89 2.30"}, "bonds_that_tie_it_to_the_surface_Å": {"In107": [2.1, 2.13, 2.13, 2.15, 2.3]}, "bader_charges_e": {"In107": 1.91}, "gap_eV": {"r²SCAN+rVV10": 1.42, "HSE06-D3(BJ)": 2.39}, "band_edges_from_the_vacuum_eV": {"r²SCAN+rVV10": {"highest_filled": -6.51, "lowest_empty": -5.09}, "HSE06-D3(BJ)": {"highest_filled": -7.19, "lowest_empty": -4.8}}, "dipole_e_Å": 0.0, "positions_Å": "O78 5.51 3.12 10.99; O89 3.23 4.23 12.35; In107 5.17 3.21 13.09; O109 6.97 2.15 13.48; O110 5.53 5.29 13.48; O116 3.66 1.83 13.58"}, {"state": "the surface with 1 OiPr on its In atom and 1 H on its O atoms", "formula": "In₄₈C₃H₈O₇₃", "other_starts_relaxed_by_dft_lie_higher_by_eV": [0.27, 0.94, 0.95, 0.95, 0.97], "bonded_neighbours_Å": {"In107": "O110 2.10, O78 2.11, O109 2.13, O89 2.19, O121 2.24", "H132": "O116 0.96"}, "bonds_that_tie_it_to_the_surface_Å": {"In107": [2.1, 2.11, 2.13, 2.19]}, "ligands'_bonds_to_metal_atoms_Å": ["OiPr: O121–In93 2.37, O121–In105 2.41, O121–In107 2.24"], "rise_from_its_starting_place_Å": -0.06, "bader_charges_e": {"In107": 1.91, "O121": -1.19, "sum over the ligands": -0.64}, "gap_eV": {"r²SCAN+rVV10": 1.42, "HSE06-D3(BJ)": 2.4}, "band_edges_from_the_vacuum_eV": {"r²SCAN+rVV10": {"highest_filled": -6.04, "lowest_empty": -4.62}, "HSE06-D3(BJ)": {"highest_filled": -6.74, "lowest_empty": -4.34}}, "dipole_e_Å": 0.46, "positions_Å": "O78 5.60 3.07 10.96; O89 3.34 3.98 12.20; In93 3.31 -0.19 12.81; In105 1.76 2.96 13.19; In107 5.24 3.26 13.03; O109 6.98 2.12 13.49; O110 5.50 5.30 13.48; O116 2.29 4.80 14.37; O121 3.77 1.84 13.93; C122 4.01 1.60 15.36; C123 2.70 1.31 16.05; C124 4.73 2.79 15.96; H125 4.66 0.72 15.41; H126 2.18 0.46 15.60; H127 2.03 2.19 16.00; H128 2.87 1.09 17.10; H129 4.15 3.71 15.80; H130 5.74 2.91 15.55; H131 4.85 2.66 17.04; H132 1.98 5.05 15.25"}, {"state": "iPrOH", "formula": "C₃H₈O", "bonded_neighbours_Å": {"H1": "O2 0.96"}, "bader_charges_e": {"H1": 0.55, "O2": -1.11}}]}, "run_times": ["r²SCAN+rVV10 relaxation in our DFT code, with the learned potential PET-MAD choosing the steps, 7 runs (120 to 132 atoms): 43 to 222 s each on 16 vCPUs (AMD EPYC, Intel Xeon).", "r²SCAN+rVV10 single point in our DFT code, with a search for lower electronic states, 7 runs (120 to 132 atoms): 70 to 232 s each on 16 vCPUs (AMD EPYC, Intel Xeon, Intel Xeon 6975P-C).", "search for low forms with the learned potential PET-MAD and D3(BJ), 3 runs (122 to 132 atoms): 1,190 to 3,505 s each on 16 vCPUs (AMD EPYC, Intel Xeon).", "search for low forms with the learned potential PET-MAD and D3(BJ), 2 runs (120 to 122 atoms): 1,525 to 2,192 s each on 32 vCPUs (AMD EPYC).", "rev-vdW-DF2 single point in our DFT code, with a search for lower electronic states, 2 runs (120 to 132 atoms): 56 to 104 s each on 16 vCPUs (AMD EPYC, Intel Xeon).", "RPBE single point in our DFT code, with a search for lower electronic states, 2 runs (120 to 132 atoms): 35 to 100 s each on 16 vCPUs (AMD EPYC, Intel Xeon).", "HSE06-D3(BJ) single point in our DFT code, with a search for lower electronic states, 2 runs (120 to 132 atoms): 15 to 23 s each on one H100.", "ωB97M-V single point in our DFT code, with a search for lower electronic states (120 atoms): 31 s on one H200.", "ωB97M-V single point in our DFT code, with a search for lower electronic states (132 atoms): 46 s on one H100.", "search for a molecule's low forms with the learned potential OrbMol-v2 (12 atoms): 19 s on 8 vCPUs (AMD EPYC).", "r²SCAN+rVV10 relaxation of a molecule in our DFT code, with the learned potential OrbMol-v2 choosing the steps (12 atoms): 18 s on 16 vCPUs (AMD EPYC).", "r²SCAN+rVV10 single point of a molecule in our DFT code, with a search for lower electronic states (12 atoms): 40 s on 8 vCPUs (AMD EPYC).", "rev-vdW-DF2 single point of a molecule in our DFT code, with a search for lower electronic states (12 atoms): 24 s on 8 vCPUs (AMD EPYC).", "RPBE single point of a molecule in our DFT code, with a search for lower electronic states (12 atoms): 14 s on 8 vCPUs (AMD EPYC).", "HSE06-D3(BJ) single point of a molecule in our DFT code, with a search for lower electronic states (12 atoms): 32 s on 8 vCPUs (AMD EPYC).", "a run of our DFT code that needed more memory (12 atoms): 41 s on 8 vCPUs (AMD EPYC).", "ωB97M-V single point of a molecule in our DFT code, with a search for lower electronic states (12 atoms): 16 s on one H200."]}